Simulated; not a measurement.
{"material": "I-42d SiO₂(100) on Im-3m Fe(110)", "what": "A dielectric film's permittivity, and the inverse capacitance of its ideal interface, calculated in r²SCAN+rVV10", "check_against_measurements": "The interface capacitance from this method failed its check against measurements, so it is only an ideal, abrupt interface's and shouldn't be taken for a real device's. On six measured capacitors it did worse than guessing, being about 60 m²/F too low for two of amorphous Al₂O₃, for which sapphire stood in, and from 7 too low to 9 too high for the others. The permittivities were far better than guessing, but also missed the bars that were set beforehand: the static one through a few crystals with soft modes, and the electronic one narrowly.", "cell": {"method": "Both lattices are from r²SCAN+rVV10 in VASP, and the electrode is strained to fit the film. This is the pair's smallest fit, whose faces needn't be those that would grow. The learned potential PET-MAD, with D3's dispersion, relaxed 32 placings and chose the endings and how the two lie. The potential has no spin, so it held the electrode rigid, with stand-ins for any Fe or Co. r²SCAN+rVV10 in our DFT code then relaxed the stack to 0.01 eV/Å, within any symmetry that it nearly had, and with the electrode's last 3 Å held where that potential left it. In DFT the electrode started as a ferromagnet. It wasn't searched for unstable modes, and nothing tests whether the two would react.", "film": {"bulk_lattice_lengths_A": [4.886, 4.886, 7.298], "atoms": 54, "thickness_between_outer_atoms_A": 21.8, "plane_at_the_interface_before_relaxing": "1 O"}, "electrode": {"bulk_lattice_lengths_A": [2.855, 2.855, 2.855], "atoms": 30, "thickness_between_outer_atoms_A": 8.0, "plane_at_the_interface_before_relaxing": "6 Fe", "strain_in_the_plane": "+4.4% and −1.2%"}, "shortest_distance_across": "2.08 Å, from the electrode's Fe to the film's O"}, "definitions": "The permittivity is along the film's normal. For a film of thickness t, 1/C per area is t/(ε ε₀) plus this one interface's inverse capacitance, and a capacitor's other interface adds its own. t counts from where the film would begin if all its atoms had the density of its middle, and each Å by which that plane is moved into the film adds 11.29/ε m²/F. A negative value only means that the film acts thinner than t. The added oxide thickness is the same quantity in Å of SiO₂. The electrode's imperfect screening is included. A small part of that, the Fermi level's rise within its bands, was worked out from its levels outside the program. Here t counts from 1.14 Å above the electrode's highest atom. Our DFT code's own output counts t from the input's dielectric_boundary, midway between the two sides, and lacks that small part, so it prints another value.", "with_relaxed_ions": {"method": "r²SCAN+rVV10, on 5×4 k-points with 0.15 eV of Gaussian smearing. A charged sheet over the film draws in 3×10¹² electrons per cm², and the values come from a straight line through the potential's change in the film. The ions relax in its field, at 0 K, with the film free along its normal and in shear but clamped in its plane. Constant forces cancel those that the first relaxation left.", "program": "Our DFT code (PAW, 500 eV)", "known_error": "The permittivity was a median of 4% from measurements at room temperature, on 39 crystals, but four of the five measured above 30 came out 18 to 110% too high. The inverse capacitance failed its check, and in trials on about 40 stacks a thicker film, a tighter relaxation or an electrode's finer k-mesh moved it by up to 0.8 m²/F, but for one that then fell into another structure.", "moment_of_the_cell_bohr_magnetons": 82.7, "errors_from_the_lines_bend_and_any_leak_alone": {"permittivity": 0.04, "inverse_capacitance_m2_per_F": 0.3}, "static_permittivity": 3.77, "inverse_interface_capacitance_m2_per_F": -1.7, "added_oxide_thickness_A": -0.6}, "with_frozen_ions": {"method": "r²SCAN+rVV10, on 5×4 k-points with 0.15 eV of Gaussian smearing. A charged sheet over the film draws in 3×10¹² electrons per cm², and the values come from a straight line through the potential's change in the film. The ions are frozen.", "program": "Our DFT code (PAW, 500 eV)", "known_error": "The permittivity was 5% too high on average, against 36 measured crystals. This inverse capacitance wasn't compared with measurements. A k-mesh twice as fine moved it by up to 0.3 m²/F on ten electrodes. VASP repeated it within 0.5 on five of the six stacks that had a value in both codes.", "moment_of_the_cell_bohr_magnetons": 82.7, "errors_from_the_lines_bend_and_any_leak_alone": {"permittivity": 0.003, "inverse_capacitance_m2_per_F": 0.09}, "electronic_permittivity": 2.2, "inverse_interface_capacitance_m2_per_F": -1.8, "added_oxide_thickness_A": -0.6}, "bulk_crystal": {"method": "The dielectric response of the film's bulk crystal in r²SCAN+rVV10, along the film's normal, at 0 K and in a fixed cell", "program": "our DFT code", "known_error": "Against measurements, the electronic value was 5% too high on average (41 crystals). The static one was a median of 5% off (43), but up to 60% too high where a mode is soft, and over three times too high in rutile.", "pressure_at_this_lattice_GPa": -0.3, "static_permittivity": 3.75, "electronic_permittivity": 2.2}, "structure": {"about": "As relaxed above. The first 54 atoms are the film's.", "cell_in_the_plane_A": [[4.886, 0.0], [0.0, 7.298]], "symbols": "O O Si Si O O O O Si Si O O O O Si Si O O O O Si Si O O O O Si Si O O O O Si Si O O O O Si Si O O O O Si Si O O O O Si Si O O Fe Fe Fe Fe Fe Fe Fe Fe Fe Fe Fe Fe Fe Fe Fe Fe Fe Fe Fe Fe Fe Fe Fe Fe Fe Fe Fe Fe Fe Fe", "positions_A": "1.68 4.58 37.05; 3.69 6.48 36.45; 2.38 5.48 36.05; 4.77 7.14 35.55; 1.37 6.71 35.38; 4.36 1.08 34.66; 3.01 4.85 34.64; 1.27 2.90 33.99; 0.04 2.04 33.45; 2.47 3.86 33.50; 3.70 2.95 32.95; 1.90 4.73 32.25; 0.53 1.10 32.23; 3.68 6.56 31.56; 2.45 5.64 31.04; 4.89 7.47 31.01; 1.24 6.56 30.50; 4.37 1.06 29.77; 2.99 4.71 29.84; 1.22 2.90 29.12; 4.89 2.00 28.56; 2.45 3.82 28.61; 3.66 2.92 28.06; 1.91 4.78 27.44; 0.53 1.13 27.31; 3.67 6.58 26.68; 2.45 5.65 26.19; 0.01 0.17 26.11; 1.23 6.54 25.62; 4.37 1.03 24.84; 2.99 4.66 25.03; 1.23 2.87 24.23; 4.89 1.99 23.65; 2.45 3.82 23.77; 3.67 2.94 23.18; 1.91 4.84 22.64; 0.52 1.15 22.37; 3.64 6.63 21.76; 2.43 5.65 21.34; 0.00 0.18 21.19; 1.20 6.50 20.74; 4.41 1.02 19.89; 2.97 4.59 20.25; 1.42 2.69 19.24; 0.09 1.96 18.70; 2.56 3.78 18.92; 3.86 3.07 18.32; 2.00 4.84 17.84; 0.40 1.12 17.36; 3.21 6.97 16.73; 2.21 5.72 16.53; 4.62 0.32 16.09; 0.71 6.21 16.07; 2.72 4.81 15.26; 1.47 3.80 6.00; 0.66 2.58 7.98; 1.47 3.79 9.98; 0.66 2.57 11.98; 1.48 3.72 13.96; 2.29 1.36 6.00; 1.47 0.15 7.98; 2.30 1.37 9.97; 1.51 0.15 11.93; 2.31 1.34 13.96; 3.10 6.23 6.00; 2.29 5.01 7.98; 3.11 6.22 9.96; 2.29 5.00 11.94; 3.21 6.24 13.84; 3.92 3.80 6.00; 3.10 2.58 7.98; 3.92 3.80 9.99; 3.11 2.57 11.96; 3.94 3.65 14.04; 4.73 1.36 6.00; 3.92 0.15 7.98; 4.74 1.37 9.97; 3.95 0.15 11.92; 4.73 1.33 13.94; 0.66 6.23 6.00; 4.73 5.01 7.98; 0.66 6.22 9.98; 4.75 4.99 12.02; 0.75 6.34 13.96"}, "run_times": ["structure search with the learned potential PET-MAD and D3 (84 atoms): 139 s on 16 vCPUs (Intel Xeon).", "r²SCAN+rVV10 relaxation of the stack in our DFT code (84 atoms): 644 s on 16 vCPUs (AMD EPYC).", "r²SCAN+rVV10 gating of the stack with frozen ions in our DFT code (84 atoms): 1,388 s on 16 vCPUs (AMD EPYC).", "r²SCAN+rVV10 gating of the stack with relaxed ions in our DFT code (84 atoms): 3,045 s on 32 vCPUs (AMD EPYC).", "r²SCAN+rVV10 dielectric response of the bulk crystal in our DFT code (6 atoms): 30 s on 16 vCPUs (AMD EPYC)."]}